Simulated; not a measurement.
{"formula": "BaIr2Ga2", "space_group": "I4/mmm", "property": "Mössbauer parameters", "of": {"nucleus": "193Ir"}, "method": {"name": "r²SCAN", "program": "dft", "known_error": "These runs use's own PAW data, which differ from the ground state's."}, "notes": ["Spin–orbit coupling is left out, which can move the gradients at and beside Ir. In our tests it moved some heavy elements' by next to nothing, and Bi's in Bi₂Se₃ by over half."], "caution": "The crystal's structure or ground state is in some doubt; see the notes after the results.", "structure": {"cell": {"a": 4.402, "c": 10.609}, "sites": [["Ba", "2a", 0, 0, 0], ["Ir", "4d", 0, 0.5, 0.25], ["Ga", "4e", 0, 0, 0.3579]], "relaxed_in": "r²SCAN", "starting_structure": "a calculated one from the Alexandria database"}, "values": {"sites": {"Ir": {"isomer_shift_mm_per_s": -0.27, "quadrupole_splitting_mm_per_s": 3.82, "Vzz_1e21_V_per_m2": 24.8, "asymmetry": 0, "Vzz_axis": "along c"}}}, "ground_state": {"method": "r²SCAN", "program": "dft", "energy_above_hull_meV_per_atom": 69, "magnetic_order": "none"}, "notes_on_the_results": {"notes": ["The parameters are for atoms at rest. Velocities are for the γ ray of 73 keV. The splitting has the sign of eQVzz, for the ground level's tabulated quadrupole moment Q of +751 mb (Stone, IAEA, INDC(NDS)-0833, 2021).", "By Löwdin's projections in the DFT code, Ir's d orbitals hold 8.14 electrons, and dxy + dx²−y² − (dxz + dyz)/2 − dz² is −0.24, with z along the axis of Vzz. These counts move charge from anions to cations, so they compare only between sites with like neighbours, and to about 0.03 electron. A positive imbalance makes Vzz more positive, but uneven p orbitals, which aren't counted, often outweigh it.", "The isomer shift is against Ir metal, from the density at the nucleus by a straight line that is fitted to the measured shifts of 7 sites. So few sites make the known error itself unsure, and five of them are complex ions, which we calculated in salts of our own choice.", "The remaining notes are on the crystal's structure and ground state.", "The crystal lies 69 meV per atom above another structure of this formula, one from OQMD in space group Fddd."]}, "run_times": {"this_property": ["r²SCAN single point with electric field gradients (5 atoms, 4,000 k-points): 48 s on 4 vCPUs (Intel Xeon).", "r²SCAN single point with electric field gradients on a coarser k-mesh as a check (5 atoms, 1,944 k-points): 20 s on 4 vCPUs (Intel Xeon).", "r²SCAN single point (5 atoms, 864 k-points): 12 s on 4 vCPUs (Intel Xeon).", "Together these used 5.3 vCPU-minutes."]}}